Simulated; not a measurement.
{"formula": "InVBr4", "space_group": "C2/m", "property": "orbital make-up of the electronic states", "method": {"name": "r²SCAN+U+rVV10 (U = 1 eV on V), with Löwdin's projections of the states", "program": "our DFT code", "known_error": "In our tests on eleven compounds of Cr to Ni, VASP's U, which acts on other orbitals than our DFT code's, gave the d states 1 to 9 points more of the valence edge, in one made the lowest empty state another band's, and moved the d states' centre up by up to 0.4 eV and the anion's p down by up to 0.6 in the five where those were compared, while another choice of orbitals often changes a share by 10 to 60% of itself."}, "notes": ["Our DFT code projects the states on free atoms' orbitals, made orthogonal by Löwdin's method, and our own script averages over energy, so counts and shares are approximate.", "A shell's centre is the mean energy of the middle 80% of its filled states, over all its element's atoms, and its marks are the means around their 10% and 90% points. Its count includes its share of the bonds, so a formally empty shell has one too.", "Energies are from the Fermi level, and states are counted down to −17 eV. A shell may have gaps between its marks, so its centre is a mean and needn't be a level. Weight in a distant band can pull a mark far out, and the centre too.", "The U lowers the filled states of the shell that it acts on and raises the empty ones, so these figures depend on its size.", "Densities of states are of both spins, and are converged to about 5%, except beside narrow peaks and in dips. Those at the Fermi level are averaged over about 0.1 eV, so beside a steep edge they take in its tail.", "The rest of the states lies in shells that aren't named, such as most elements' outer s, or in no orbital, as between the atoms. Most metals' empty p shells aren't projected on, so their neighbours' counts and shares take in part of that weight.", "These states are calculated without spin–orbit coupling, which would split Br 4p and In 5p.", "The remaining notes are on the crystal's structure and ground state.", "r²SCAN+U+rVV10 can choose the wrong magnetic order, or give one to a crystal that really has none."], "caution": "The crystal's structure or ground state is in some doubt; see the notes after the results.", "structure": {"cell": {"a": 12.453, "b": 3.917, "c": 7.201, "beta": 102.18}, "sites": [["In", "2a", 0, 0, 0], ["V", "2d", 0, 0.5, 0.5], ["Br", "4i", 0.1185, 0, 0.3952], ["Br", "4i", 0.3714, 0, 0.1622]], "relaxed_in": "r²SCAN+U+rVV10 (U = 1 eV on V)", "starting_structure": "a calculated one from the Alexandria database"}, "values": {"filled_shells": {"In 5s": {"electrons_per_atom": 1.5, "centre_eV": -4.33, "lower_mark_eV": -7.9, "upper_mark_eV": -0.4}, "In 5p": {"electrons_per_atom": 1.2, "centre_eV": null, "lower_mark_eV": null, "upper_mark_eV": -3.6}, "V 3d": {"electrons_per_atom": 3.6, "centre_eV": -2.07, "lower_mark_eV": -4.7, "upper_mark_eV": -1.3}, "Br 4p": {"electrons_per_atom": 5.4, "centre_eV": -4.1, "lower_mark_eV": -5.7, "upper_mark_eV": -2.8}}, "states_at_the_fermi_level_per_eV_per_atom": 0.08, "mean_states_per_eV_per_atom_in_ranges_from_the_fermi_level": {"−1.5 to 0 eV": 0.32, "−0.3 to 0 eV": 0.092, "0 to 0.3 eV": 0.24, "0 to 1.5 eV": 0.11}, "shares_at_the_fermi_level_percent": {"Br 4p": 41, "In 5s": 40, "V 3d": 15, "the rest": 4}, "states_at_the_fermi_level_per_eV_per_atom_of_its_element": {"In 5s": 0.19, "In 5p": 0.001, "V 3d": 0.07, "Br 4p": 0.049}}, "ground_state": {"method": "r²SCAN+U+rVV10", "program": "our DFT code", "energy_above_hull_meV_per_atom": 91, "magnetic_order": "ferromagnetic", "kind_of_order_is_decided_in_this_method": false}, "notes_on_the_results": {"notes": ["Part of In 5p lies far down, among the s bands, which pull its lower mark down to −16.4 eV, and can pull its centre too, which comes out at −7.41 eV, so neither is given as a value.", "Within 1.5 eV of the Fermi level the density of states, per eV and atom and averaged over about 0.1 eV, is highest (1.22) at −1.40 eV. It stays above half of that from −1.68 to −1.23 eV, which reaches beyond those 1.5 eV. Within 1.5 eV of the Fermi level it is lowest (0.000) at +1.15 eV.", "The remaining notes are on the crystal's structure and ground state.", "The magnetic order is undecided, since the lowest states are too close to rank with confidence.", "The electrons with a U may settle in several states, and this is the lowest that a search found in this cell.", "The crystal comes out as a metal with its U, which suits insulators: a U favours moments, and an order of charges or orbitals that would open a gap can be missed."]}, "run_times": {"this_property": ["Our DFT code, r²SCAN+U+rVV10 single point with density of states (6 atoms, 500 k-points, 3,240-point k-mesh for the density of states, spin-polarised): 85 s on 16 vCPUs (Intel Xeon)."]}}